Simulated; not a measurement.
{"formula": "SrNiAgGe", "space_group": "P4/nmm", "property": "electric field gradients and quadrupole couplings", "method": {"name": "r²SCAN", "program": "dft", "known_error": "In our tests on 74 crystals, 83 quadrupole couplings of various elements lay typically 10% from the measured ones, and within 25% four times in five, though small ones can be far off."}, "notes": ["The gradients are for atoms at rest. Vzz is the tensor's principal value of largest size. A coupling is the size of eQVzz/h, for the isotope's tabulated quadrupole moment Q (Stone, IAEA, INDC(NDS)-0833, 2021)."], "caution": "Some of these results are doubtful; see the notes after them.", "values": {"sites": {"Sr": {"Vzz_1e21_V_per_m2": -3.97, "asymmetry": 0.0, "isotope": "87Sr", "quadrupole_coupling_size_MHz": 29.3, "highest_NQR_line_MHz": 4.88}, "Ni": {"Vzz_1e21_V_per_m2": null}, "Ag": {"Vzz_1e21_V_per_m2": 11.9, "asymmetry": 0.0}, "Ge": {"Vzz_1e21_V_per_m2": 3.94, "asymmetry": 0.0, "Vzz_axis": "along c", "isotope": "73Ge", "quadrupole_coupling_size_MHz": 18.7, "highest_NQR_line_MHz": 3.11}}}, "structure": {"origin_choice": 2, "cell": {"a": 4.001, "c": 10.931}, "sites": [["Sr", "2c", 0.25, 0.25, 0.2502], ["Ni", "2a", 0.75, 0.25, 0], ["Ag", "2b", 0.75, 0.25, 0.5], ["Ge", "2c", 0.25, 0.25, 0.8904]], "relaxed_in": "r²SCAN", "starting_structure": "a calculated one from the Alexandria database"}, "ground_state": {"method": "r²SCAN", "program": "dft", "energy_above_hull_meV_per_atom": 89, "magnetic_order": "none"}, "notes_on_the_results": {"notes": ["In 10²¹ V/m², Vzz comes out as +0.4 (asymmetry 0.00) at Ni. That isn't given as a value, since it changes much with the k-points.", "By Löwdin's projections, Ge's p orbital along the axis of Vzz holds 1.03 electrons, and the two across it 1.07 each on average. These counts move charge from anions to cations, so they compare only between sites with like neighbours, and to about 0.03 electron. In our tests an imbalance of under 0.2 electron followed the gradient poorly.", "At Sr and Ag, a coarser mesh of k-points may change the gradient by up to a quarter, or by 0.04 × 10²¹ V/m² where it is small."]}, "run_times": {"this_property": ["r²SCAN single point with electric field gradients (8 atoms, 2,250 k-points): 16 s on 16 vCPUs (Intel Xeon).", "r²SCAN single point with electric field gradients (8 atoms, 968 k-points): 46 s on 4 vCPUs (Intel Xeon).", "r²SCAN single point (8 atoms, 486 k-points): 33 s on 4 vCPUs (Intel Xeon).", "Together these used 9.5 vCPU-minutes."]}}